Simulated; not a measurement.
{"formula": "Y8GaP3Te4", "space_group": "R-3m", "property": "relaxed structure and formation energy", "method": {"name": "r²SCAN+rVV10", "program": "dft"}, "notes": ["A learned potential took the relaxation's first steps, and DFT finished it. No distortion of lower symmetry was looked for, except any that an order of spins or orbitals brings, so the crystal may be unstable against one.", "The values with spin–orbit coupling rest on a further run, with no atom moved. All the others leave it out.", "The hull is built from a list of measured and predicted phases of these elements, in the same method. Most of those were relaxed by a learned potential and then loosely by DFT, which in a few left the potential's cell as it was.", "In our tests the cohesive energies of 22 transition metals missed by 0.4 eV per atom on average, and a compound carries its elements' errors in proportion.", "The states at the Fermi level are averaged over about 0.1 eV.", "A label such as Y1 counts that element's sites, in the structure's order.", "Our list of phases has no other structure of this formula, so none was compared."], "structure": {"cell": {"a": 8.302, "c": 21.047}, "sites": [["Y", "6c", 0, 0, 0.2627], ["Y", "18h", 0.1667, 0.8333, 0.5945], ["Ga", "3a", 0, 0, 0], ["P", "9e", 0.5, 0, 0], ["Te", "3b", 0, 0, 0.5], ["Te", "9d", 0.5, 0, 0.5]], "relaxed_in": "r²SCAN+rVV10", "before_relaxation": {"source": "a calculated one from the Alexandria database", "space_group": "R-3m", "cell": {"a": 8.328, "c": 21.171}, "sites": [["Y", "6c", 0, 0, 0.2632], ["Y", "18h", 0.1658, 0.8342, 0.5945], ["Ga", "3a", 0, 0, 0], ["P", "9e", 0.5, 0, 0], ["Te", "3b", 0, 0, 0.5], ["Te", "9d", 0.5, 0, 0.5]]}}, "values": {"formation_energy_eV_per_atom": -1.657, "energy_above_hull_meV_per_atom": 23, "cohesive_energy_eV_per_atom": 5.31, "band_gap_eV": 0.0, "states_at_fermi_level_per_eV_per_atom": 0.31, "unenhanced_sommerfeld_coefficient_mJ_per_K2_per_mol_of_atoms": 0.73, "density_g_per_cm3": 5.49, "volume_Å3_per_atom": 26.17, "magnetic_order": "none", "formation_energy_with_spin_orbit_eV_per_atom": -1.653, "band_gap_with_spin_orbit_eV": 0.0, "states_at_fermi_level_with_spin_orbit_per_eV_per_atom": 0.31, "dimensions_of_bonding": 3, "is_polar": false, "nearest_neighbours_Å": {"Y–P": 2.82, "Y–Ga": 2.84, "Y–Te": 3.11}, "neighbours": {"Y1": "3 P at 2.82 Å and 3 Te at 3.13 Å [YP₃Te₃ octahedron, angles 83 to 95°]", "Y2": "1 Ga at 2.84 Å, 2 P at 2.84 Å and 3 Te at 3.11 Å", "Ga": "6 Y at 2.84 Å [octahedron, angles 86 to 94°]", "P": "6 Y (2 at 2.82 and 4 at 2.84 Å)", "Te1": "6 Y at 3.11 Å", "Te2": "6 Y (4 at 3.11 and 2 at 3.13 Å)"}, "shortest_distances_of_other_pairs_Å": {"Y–Y": 3.84}, "lowest_mixture_of_other_formulas": [{"formula": "Y2PTe", "space_group": "P6_3/mmc", "share_of_atoms": 0.75, "formation_energy_eV_per_atom": -1.838, "structure_is_by_analogy": true}, {"formula": "Y6GaTe5", "space_group": "C2/m", "share_of_atoms": 0.15, "formation_energy_eV_per_atom": -1.497, "structure_is_from": "Alexandria"}, {"formula": "YGa", "space_group": "Cmcm", "share_of_atoms": 0.1, "formation_energy_eV_per_atom": -0.773, "structure_is_from": "the Materials Project"}], "energy_above_that_mixture_meV_per_atom": 23}, "notes_on_the_results": {"notes": ["Through its 3 P and 3 Te, Y1 shares edges with 12 Y, and corners with 6 Y (Y–P/Te–Y 180°). Through its 2 P and 3 Te, Y2 shares edges with 8 Y, and corners with 9 Y (Y–P/Te–Y 84 to 180°). That count leaves out Ga.", "The formation energy is relative to hcp Y (ferromagnetic in r²SCAN+rVV10, unlike the real metal; the moments lower that metal by about 40 meV per Y atom), α-Ga, black P (measured enthalpies usually start from red P or else from white P, which lies higher) and trigonal Te.", "No lower state came from starting with parallel spins."], "on_the_method": {"known_error": "On compounds with a large volume per atom in our tests, it missed measured formation enthalpies by 0.06 eV per atom and volumes by 1.7% on average. Its competing phases and elements may have used any of our builds. Put on one zero, their energies agreed within 0.13 meV per atom in nine of ten, but about one magnetic run in fifty ended in another state."}}, "run_times": {"relaxation_and_ground_state": ["The learned potential PET-MAD, first guess at the structure, which DFT may not use (16 atoms): 12 s on 4 vCPUs (AMD EPYC).", "r²SCAN+rVV10 single point, 2 runs (16 atoms): 9 s (108 k-points, light settings) and 16 s (3×3×3 k-mesh, spin-polarised) on 4 vCPUs.", "r²SCAN+rVV10 single point, 3 runs (16 atoms): from 8 s (108 k-points, spin-polarised, light settings) to 18 s (8×8×8 k-mesh) on 16 vCPUs (AMD EPYC), summing to 35 s.", "r²SCAN+rVV10 relaxation (16 atoms, 98 k-points, 6 steps): 13 s on 16 vCPUs (AMD EPYC).", "r²SCAN+rVV10 single point with band energies (16 atoms, 5×5×5 k-mesh, bands at 65 k-points): 15 s on 16 vCPUs (Intel Xeon).", "r²SCAN+rVV10 single point with density of states (16 atoms, 4×4×4 k-mesh, 8×8×8 k-mesh for the density of states): 11 s on 16 vCPUs (AMD EPYC).", "r²SCAN+rVV10+SOC single point with density of states (16 atoms, 4×4×4 k-mesh, 8×8×8 k-mesh for the density of states): 37 s on 16 vCPUs (AMD EPYC).", "Together these used 32 vCPU-minutes."]}}